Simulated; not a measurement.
{"formula": "Cu2MgSiS4", "space_group": "Pmn2_1", "property": "point defect", "of": {"defect": "Cu on Mg's site"}, "method": {"name": "HSE06 supercell at one k-point, with the atoms held where r²SCAN left them after a search in PBEsol, and corrected for its size", "program": "VASP 6.6.1, with our DFT code for the band gap and the permittivities, and pydefect 0.10.1 for the correction", "known_error": "This sort of defect wasn't checked systematically, but donors' levels deeper than 0.1 eV were 0.3 eV from measured ones on average, and anion vacancies' 0.5 eV."}, "notes": ["Charges from +1 to −3 were calculated, in a supercell of 64 atoms whose images lie 11.7 Å apart. There, at one mean-value k-point, away from Γ, VASP relaxed 15 defect structures with PBEsol, and then, with r²SCAN, the best at each charge that the defect held. A relaxation stops, often at its first step in the second functional, once it is predicted to gain under 4 meV more in the first or 8 meV in the second, and that gain is counted. One that runs out of steps may have up to 50 meV left. The size correction (after Kumagai and Oba) uses a static permittivity of 7.8 to 8.3 by axis.", "Where Cu has a partly filled d or f shell, its levels are less sure, since its structures and spins are r²SCAN's, and a hybrid too can misplace such a shell.", "Only the nearest neighbours are listed, so longer bonds may be left out.", "The remaining notes are on the crystal's structure and ground state.", "r²SCAN puts Cu's and Ag's filled d levels too high, so such a compound's gap is typically 0.6 to 1.1 eV too narrow, and can close."], "caution": "Some of these results are doubtful; see the notes after them.", "structure": {"cell": {"a": 7.543, "b": 6.406, "c": 6.17}, "sites": [["Cu", "4b", 0.2479, 0.1766, 0], ["Mg", "2a", 0, 0.3439, 0.4897], ["Si", "2a", 0, 0.678, 0.9919], ["S", "2a", 0, 0.3587, 0.889], ["S", "2a", 0, 0.6953, 0.3389], ["S", "4b", 0.2284, 0.8379, 0.8691]], "relaxed_in": "r²SCAN", "starting_structure": "a measured one from the Crystallography Open Database"}, "values": {"host_band_gap_eV": 3.06, "stable_charges": [0, -1], "transition_levels": [{"charges": "0/-1", "above_valence_band_eV": null, "below_conduction_band_eV": null}]}, "ground_state": {"method": "r²SCAN", "program": "our DFT code", "energy_above_hull_meV_per_atom": 2, "magnetic_order": "none"}, "notes_on_the_results": {"notes": ["VASP then ran HSE06 on three of the defect's structures and on the perfect cell, with the atoms held. Those are the states that were stable in r²SCAN or might become so, and the hybrid hasn't tested any other charge. The valence-band top is the perfect cell's highest level, moved by r²SCAN's step from its k-point to the true top, and the gap of 3.1 eV is HSE06's by our DFT code.", "A carrier is widely spread in the hybrid. In so small a cell its exchange with itself and the size correction then make its level too deep, so that isn't settled. In our tests such acceptors came out 0.15 to 0.35 eV deeper than measured.", "As the Fermi level rises through the gap, the defect's charge goes from 0 to −1. (0/−1) isn't settled, and came out 0.35 eV above the valence-band top and 2.72 eV below the conduction-band bottom. No positive state was found to be stable in the gap (though +1 misses by under 0.01 eV).", "Counting from the valence-band top, the study from r²SCAN's energies, in the same gap, has (0/−1) at 0.19 eV.", "At a charge of −1, it has 4 S at 2.31 to 2.37 Å, where Mg had 4 S at 2.44 to 2.47 Å. At a charge of 0, with one unpaired electron and 30% of the atoms' spin on three Cu and one S, it has 4 S at 2.31 to 2.37 Å, where Mg had 4 S at 2.44 to 2.47 Å.", "At a charge of 0 a carrier has a wide orbital, which in so small a cell gains up to 0.11 eV too much by exchange with itself, so it may be bound that much less.", "HSE06 often makes so wide a gap too narrow, by a few tenths of an eV or, in the widest, by over 2 eV, so levels may lie further from one edge or both than is given, and one just inside the true gap may be missed."]}, "run_times": {"this_property": ["Our DFT code, r²SCAN single point (16 atoms, 36 k-points): 9 s on 4 vCPUs (AMD EPYC).", "Our DFT code, HSE06 single point with band energies (16 atoms, 36 k-points, bands at 3 k-points): 84 s on 16 vCPUs (AMD EPYC).", "Our DFT code, r²SCAN single point with band energies (16 atoms, 64 k-points, bands at 4 k-points): 11 s on 4 vCPUs (AMD EPYC).", "Our DFT code, r²SCAN DFPT Γ-point phonons, permittivity and Born charges with their ground state (16 atoms, 54 k-points, further k-points of its own for the field's response): 63 s on 16 vCPUs (AMD EPYC).", "pydefect, finite-size charge corrections, 18 runs: 2 to 4 s each on 4 vCPUs, summing to 41 s.", "Its runs, timed or not, include those on the perfect crystal, and the semilocal search for the defect's structures."]}}